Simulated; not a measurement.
{"formula": "Fe3Pd2Pt2", "space_group": "C2/m", "property": "electric field gradients and quadrupole couplings", "method": {"name": "r²SCAN", "program": "our DFT code", "known_error": "These runs use our DFT code's usual PAW data, as the ground state did."}, "notes": ["The gradients are for atoms at rest. Vzz is the tensor's principal value of largest size. A coupling is the size of eQVzz/h, for the isotope's tabulated quadrupole moment Q (Stone, IAEA, INDC(NDS)-0833, 2021). A site's number counts its element's sites in the structure's order.", "Spin–orbit coupling is left out, which can move the gradients at and beside Pt. In our tests it moved some heavy elements' by next to nothing, and Bi's in Bi₂Se₃ by over half.", "We haven't compared a gradient at Pt with measurement, so the known error doesn't cover it.", "The gradients are those of the magnetic state, whose order, uneven filling of the orbitals or slight distortion can give a site a gradient or an asymmetry that the structure's symmetry forbids. Where it makes a site's atoms differ, the largest is given. An NQR line leaves out the hyperfine field of that order, which would split it.", "The remaining notes are on the crystal's structure and ground state.", "r²SCAN puts the magnetic metals Cr, Fe and Co too low in energy beside many of their compounds, so one that has been made can seem unstable, most of all where that element is among its competing phases.", "r²SCAN can give a metal moments that are too large, or that the real one lacks, and can choose the wrong order."], "caution": "Some of these results are doubtful; see the notes after them.", "structure": {"cell": {"a": 8.621, "b": 3.729, "c": 6.201, "beta": 98.83}, "sites": [["Fe", "2a", 0, 0, 0], ["Fe", "4i", 0.291, 0, 0.8499], ["Pd", "4i", 0.1407, 0, 0.4232], ["Pt", "4i", 0.4205, 0, 0.2582]], "relaxed_in": "r²SCAN", "starting_structure": "a calculated one from the Alexandria database"}, "values": {"sites": {"Fe1": {"Vzz_1e21_V_per_m2": 3.77, "asymmetry": 0.45}, "Fe2": {"Vzz_1e21_V_per_m2": 1.8, "asymmetry": 0.23}, "Pd": {"Vzz_1e21_V_per_m2": 3.0, "asymmetry": 0.88, "isotope": "105Pd", "quadrupole_coupling_size_MHz": 47.8, "highest_NQR_line_MHz": 12.9}, "Pt": {"Vzz_1e21_V_per_m2": 3.48, "asymmetry": 0.64, "Vzz_axis": "towards a neighbouring Fe"}}}, "ground_state": {"method": "r²SCAN", "program": "our DFT code", "energy_above_hull_meV_per_atom": 51, "magnetic_order": "ferromagnetic"}, "notes_on_the_results": {"notes": ["By Löwdin's projections in our DFT code, Pt's d orbitals hold 9.08 electrons, and dxy + dx²−y² − (dxz + dyz)/2 − dz² is +0.02, with z along the axis of Vzz. These counts move charge from anions to cations, so they compare only between sites with like neighbours, and to about 0.03 electron. A positive imbalance makes Vzz more positive, but uneven p orbitals, which aren't counted, often outweigh it.", "The gradient at Pd and Pt is what is left of large parts that cancel. In our repeats of gradients over 0.3 × 10²¹ V/m² that passed our other checks, our DFT code's and VASP's sizes differed by over a quarter at 3 of 36 sites of Pd.", "At Fe1, Fe2 and Pd, a coarser mesh of k-points may change the gradient by up to a quarter, or by 0.04 × 10²¹ V/m² where it is small.", "Where the asymmetry is near 1, Vzz's sign and axis say little."]}, "run_times": {"this_property": ["Our DFT code, r²SCAN single point with electric field gradients (7 atoms, 4,224 k-points, spin-polarised): 92 s on 16 vCPUs (Intel Xeon).", "Our DFT code, r²SCAN single point with electric field gradients on a coarser k-mesh as a check (7 atoms, 1,944 k-points, spin-polarised): 77 s on 16 vCPUs (Intel Xeon).", "Our DFT code, r²SCAN single point (7 atoms, 960 k-points, spin-polarised): 65 s on 16 vCPUs (AMD EPYC).", "Together these used 62 vCPU-minutes."]}}